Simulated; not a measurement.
{"formula": "La3Pt2Si3", "space_group": "Cmcm", "property": "plasma frequency and Fermi velocity", "method": {"name": "r²SCAN", "program": "The DFT code and BoltzTraP2 26.3.1", "known_error": "In our tests on 28 metals, its plasma frequencies missed the measured ones by 13% in the median and were mostly too high, most of all in the magnets Fe and FeSn, at 1.7 and 2.6 times the measured."}, "notes": ["BoltzTraP2 interpolated the bands from 707 irreducible k-points. The sums over the Fermi surface are at 300 K, without spin–orbit coupling. The plasma frequency is Drude's, unscreened. All electrons are taken to have one mean free path λ, which isn't calculated. Correlations that make electrons heavier are left out."], "values": {"plasma_frequency_eV": 2.17, "rms_fermi_velocity_1e5_m_per_s": 3.43, "resistivity_times_mean_free_path_1e-16_ohm_m2": 38.0, "lowest_plasma_frequency_eV": 1.41, "highest_plasma_frequency_eV": 2.79, "resistivity_times_mean_free_path_along_best_axis_1e-16_ohm_m2": 24.9, "resistivity_times_mean_free_path_along_worst_axis_1e-16_ohm_m2": 76.3}, "structure": {"cell": {"a": 4.285, "b": 11.17, "c": 15.609}, "sites": [["La", "4c", 0, 0.0688, 0.25], ["La", "8f", 0, 0.3548, 0.0934], ["Pt", "8f", 0, 0.359, 0.6178], ["Si", "4c", 0, 0.7757, 0.25], ["Si", "8f", 0, 0.0797, 0.0503]], "relaxed_in": "r²SCAN", "starting_structure": "a calculated one from the Alexandria database"}, "ground_state": {"method": "r²SCAN", "program": "dft", "energy_above_hull_meV_per_atom": 20, "magnetic_order": "none"}, "notes_on_the_results": {"notes": ["The plasma frequency is 2.79 eV along a, 2.08 along b and 1.41 along c, with a root mean square of 2.17. On their own k-mesh, these sums have 0.36 states per eV and atom at the Fermi level.", "The resistivity times λ is 24.9 × 10⁻¹⁶ Ω m² along a, 39.1 along b and 76.3 along c, with a harmonic mean of 38.0."]}, "run_times": {"this_property": ["r²SCAN single point with band energies, 7 runs (16 atoms, 180 k-points): from 20 s (bands at 54 k-points) to 66 s (bands at 707 k-points) on 16 vCPUs (AMD EPYC), summing to 5.5 min.", "BoltzTraP2, band interpolation and Boltzmann transport, 4 runs (16 atoms): from 2 s (8 bands, 54 irreducible k-points) to 6 s (9 bands, 707 irreducible k-points) on 4 vCPUs (AMD EPYC), summing to 14 s.", "Together these used 89 vCPU-minutes."]}}